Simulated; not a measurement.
{"formula": "CdInBr3", "space_group": "Pnma", "property": "relaxed structure and formation energy", "method": {"name": "r²SCAN+rVV10", "program": "dft", "known_error": "On compounds with a large volume per atom in our tests, it missed measured formation enthalpies by 0.06 eV per atom and volumes by 1.7% on average. Its competing phases and elements may have used any of our builds. Put on one zero, their energies agreed within 0.13 meV per atom in nine of ten, but about one magnetic run in fifty ended in another state."}, "notes": ["A learned potential took the relaxation's first steps, and DFT finished it. No distortion of lower symmetry was looked for, except any that an order of spins or orbitals brings, so the crystal may be unstable against one.", "The hull is built from a list of measured and predicted phases of these elements, in the same method. Most of those were relaxed by a learned potential and then loosely by DFT, which in a few left the potential's cell as it was.", "A label such as Br1 counts that element's sites, in the structure's order.", "The formation energy is relative to hcp Cd, fcc In and solid Br₂.", "Our list of phases has no other structure of this formula, so none was compared.", "The gap of a halide in r²SCAN+rVV10 is typically 25 to 35% too narrow, by our tests."], "values": {"formation_energy_eV_per_atom": -0.927, "energy_above_hull_meV_per_atom": 0, "cohesive_energy_eV_per_atom": 2.61, "band_gap_eV": 2.27, "gap_is_direct": false, "least_direct_gap_eV": 2.45, "density_g_per_cm3": 5.27, "volume_Å3_per_atom": 29.45, "magnetic_order": "none", "dimensions_of_bonding": 3, "is_polar": false, "nearest_neighbours_Å": {"Cd–Br": 2.69, "In–Br": 3.22}, "neighbours": {"Cd": "6 Br at 2.69 to 2.83 Å [CdBr₆ octahedron, angles 86 to 95°]", "In": "8 Br at 3.22 to 3.50 Å", "Br1": "3 Cd (1 at 2.82 and 2 at 2.83 Å) and 1 In at 3.39 Å", "Br2": "2 Cd at 2.76 Å (95° apart) and 3 In (1 at 3.43 and 2 at 3.49 Å)", "Br3": "1 Cd at 2.69 Å and 4 In (2 at 3.22 and 2 at 3.50 Å)"}, "lowest_mixture_of_other_formulas": [{"formula": "CdBr2", "space_group": "P6_3mc", "share_of_atoms": 0.6, "formation_energy_eV_per_atom": -1.048, "structure_is_from": "the Materials Project"}, {"formula": "InBr", "space_group": "Cmcm", "share_of_atoms": 0.4, "formation_energy_eV_per_atom": -0.741, "structure_is_from": "the Materials Project"}], "energy_above_that_mixture_meV_per_atom": -1}, "structure": {"cell": {"a": 9.42, "b": 4.086, "c": 15.302}, "sites": [["Cd", "4c", 0.167, 0.25, 0.0558], ["In", "4c", 0.4547, 0.25, 0.8236], ["Br", "4c", 0.0237, 0.25, 0.8941], ["Br", "4c", 0.1639, 0.25, 0.4932], ["Br", "4c", 0.2893, 0.25, 0.2148]], "relaxed_in": "r²SCAN+rVV10", "before_relaxation": {"source": "a calculated one from the Materials Project", "space_group": "Pnma", "cell": {"a": 9.58, "b": 4.14, "c": 15.514}, "sites": [["Cd", "4c", 0.1686, 0.25, 0.0528], ["In", "4c", 0.464, 0.25, 0.8235], ["Br", "4c", 0.0189, 0.25, 0.8961], ["Br", "4c", 0.1647, 0.25, 0.4923], ["Br", "4c", 0.2917, 0.25, 0.2104]]}}, "notes_on_the_results": {"notes": ["Through its 6 Br, Cd shares edges with 4 Cd and 5 In, and corners with 3 In. Through its 8 Br, In shares faces with 2 In, edges with 5 Cd and 4 In, and corners with 3 Cd and 4 In.", "No moments survive from a start with parallel spins.", "The band gap is indirect, from Γ to a point near k = (0, 0.49, 0). The least direct gap lies at the zone-boundary point k = (0, 0, 0.5). Here k is in the reciprocal axes of the conventional cell."]}, "run_times": {"relaxation_and_ground_state": ["r²SCAN+rVV10 single point (20 atoms, 16 k-points, spin-polarised): 31 s on 4 vCPUs (AMD EPYC).", "r²SCAN+rVV10 relaxation, 2 runs (20 atoms): 17 s (72 k-points, 2 steps) and 19 s (16 k-points, 8 steps) on 16 vCPUs (AMD EPYC).", "r²SCAN+rVV10 single point with band energies, 3 runs (20 atoms, 16 k-points): from 9 s (bands at 20 k-points) to 15 s (bands at 45 k-points) on 16 vCPUs (AMD EPYC), summing to 34 s.", "Together these used 21 vCPU-minutes."]}}